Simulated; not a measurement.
{"material": "Pbcn Mo₂C(010) on Pm-3n Nb₃Au(110)", "family": "joints between two conductors", "design": {"substrate": "Nb3Au", "film": "Mo2C", "fit": 1}, "method": "One abrupt interface between two stoichiometric slabs in vacuum, at 0 K, with the film strained to the substrate. Each crystal was relaxed beforehand in r²SCAN+rVV10 in VASP. The learned potential PET-MAD ranked its faces and endings, and with D3 chose the arrangement, and but for a ferromagnet set the film's thinning and inner displacements and each slab's far face, which DFT holds as they are. r²SCAN+rVV10 in our DFT code (PAW, 480 eV, dipole correction) relaxed up to 6 Å on each side of the interface, and the same atoms of each slab alone, for up to three pairs of endings. The values are those of the pair with the highest work of separation less what its two cuts cost in the potential.", "check_against_measurements": {"summary": "The works were compared with published values for 30 pairs. The 6 pairs of solid elements, whose values rest on estimated surface energies, were 0.27 J/m² off (root mean square), but the 24 of a metal on a carbide, nitride or boride, mostly measured as liquid drops and then raised by 28% (the median by which the solid metals' calculated surface energies exceed their liquids' measured surface tensions), were 1.3 J/m² too high on average, and their differences hardly beat predicting none (1.15 against 1.26 J/m²). The work functions of 41 faces, nearly all of elements, were 0.31 eV off, and 0.11 eV too low on average. Works between other compounds, and the distance, are unchecked. About a fifth of the library was added after this comparison: most of its magnets, ordered alloys and semimetals, every crystal of over 24 atoms, and those with Pr, Nd or a noble gas.", "properties": {"work of separation": {"bar": "missed, with an error in a change of 1.18 J/m², against a bar of 0.45 and 1.44 for predicting no change", "least_change_taken_as_resolved": "1.45 J/m²"}, "contact potential": {"bar": "missed, with an error in a change of 0.41 eV, against a bar of 0.30 and 0.82 for predicting no change", "least_change_taken_as_resolved": "0.45 eV"}}}, "known_limit": "Where a line on other endings gives only their values, their warnings weren't printed. Such an ending may have a field, charge in its bands, next to no gap or rearranged atoms, as about half of those in a test of junctions did.", "warnings": ["Nothing tests whether the two crystals would react, or whether this interface could be grown. Other faces, endings or oxygen contents can give very different values."], "substrate": {"formula": "Nb3Au", "space_group": "Pm-3n", "lattice_lengths_A": [5.203, 5.203, 5.203], "face": "(110)", "cells_in_the_ending": 1, "outer_planes_before_relaxing": "Nb₂, Nb₂ at 0.9 Å, Au₂ at 1.8 Å, Nb₂ at 2.8 Å", "bare_work_function_eV": 4.16}, "film": {"formula": "Mo2C", "space_group": "Pbcn", "lattice_lengths_A": [4.721, 6.046, 5.207], "face": "(010)", "cells_in_the_ending": 1, "outer_planes_before_relaxing": "Mo₂C, Mo₂C at 1.5 Å", "bare_work_function_eV": 4.33}, "fit": "3 cells of Mo₂C(010) on 2 of Nb₃Au(110), with [001] along [001], in 76.6 Å² and 136 atoms; the film is strained by +3.9% and −0.1% in the plane and −2.1% along its normal", "values": {"work_of_separation_J_per_m2": 5.12, "shortest_distance_across_A": 2.14, "contact_potential_eV": 0.17}, "standard_errors": {"work_of_separation_J_per_m2": 0.11, "contact_potential_eV": 0.09, "shortest_distance_across_A": 0.02}, "definitions": {"work_of_separation_J_per_m2": "The energy to part the interface into two relaxed slabs, with the film still strained.", "shortest_distance_across_A": "The shortest distance between an atom of the substrate and one of the film.", "contact_potential_eV": "The film's work function less the substrate's, on the bare faces that join.", "standard_errors": "Rough allowances for tied endings, a field in a slab or charge in r²SCAN's bands. They aren't statistical, and leave out the method's own error."}, "search": ["the learned potential PET-MAD, with D3's dispersion, relaxed 48 placings of 6 pairs of endings, and has a work of separation of 5.20 J/m² for this one", "Nb₃Au ends, before relaxing and in one cell of its face, in Nb₂, Nb₂ at 0.9 Å, Au₂ at 1.8 Å, Nb₂ at 2.8 Å", "Mo₂C ends, before relaxing and in one cell of its face, in Mo₂C, Mo₂C at 1.5 Å"], "other_endings": ["in the same DFT with Mo₂C ending in another arrangement of the same planes, which ranks 0.20 J/m² behind: contact potential +0.00 eV and work of separation 4.90 J/m²", "in the same DFT with Nb₃Au ending in Au, Nb₂ at 0.9 Å, Nb₂ at 1.8 Å, Nb₂ at 2.8 Å, which ranks 0.58 J/m² behind: contact potential −0.10 eV and work of separation 4.56 J/m²", "another pair of endings ties with the first, in this ranking or in the potential's alone, so its values could have come first"], "bonding": "shortest distance across 2.14 Å (C–Nb, the film's atom first); contacts within 1.17 times their covalent radii and 0.7 Å of both atoms' shortest: C–Nb 7.8 per nm² at 2.14–2.41 Å, Mo–Nb 13.1 per nm² at 2.45–2.88 Å, Mo–Au 2.6 per nm² at 2.98 Å", "structure": {"cell_A": [[5.203, 0.0, 0.0], [0.0, 14.717, 0.0], [0.0, 0.0, 38.4]], "symbols": "Nb Nb Au Au Nb Nb Nb Nb Nb Nb Au Au Nb Nb Nb Nb Nb Nb Au Au Nb Nb Nb Nb Nb Nb Au Au Nb Nb Nb Nb Nb Nb Au Au Nb Nb Nb Nb Nb Nb Au Au Nb Nb Nb Nb Nb Nb Au Au Nb Nb Nb Nb Nb Nb Au Au Nb Nb Nb Nb Mo Mo C C Mo Mo Mo Mo C C Mo Mo Mo Mo C C Mo Mo Mo Mo C C Mo Mo Mo Mo C C Mo Mo Mo Mo C C Mo Mo Mo Mo C C Mo Mo Mo Mo C C Mo Mo Mo Mo C C Mo Mo Mo Mo C C Mo Mo Mo Mo C C Mo Mo Mo Mo C C Mo Mo", "substrate_atoms": 64, "positions_from_the_learned_potential_A": [[2.61, 1.03, 6.6], [0.01, 2.64, 6.6], [0.0, 14.65, 7.26], [2.61, 3.74, 7.26], [2.6, 6.49, 8.17], [0.0, 4.54, 8.17], [1.31, 1.84, 9.11], [3.91, 1.84, 9.11], [2.61, 4.65, 9.96], [0.0, 6.39, 9.97], [0.0, 3.68, 10.92], [2.6, 0.0, 10.92], [2.6, 2.76, 11.83], [0.0, 0.92, 11.83], [1.3, 5.52, 12.75], [3.9, 5.52, 12.75], [2.6, 0.92, 13.67], [0.0, 2.76, 13.67], [0.0, 0.0, 14.59], [2.6, 3.68, 14.59], [2.59, 6.35, 15.48], [5.18, 4.52, 15.62], [1.3, 1.84, 16.51], [3.9, 1.84, 16.59], [2.43, 4.48, 17.43], [5.16, 6.44, 17.26], [5.12, 3.49, 18.47], [2.67, 0.18, 18.46], [2.42, 2.88, 19.79], [0.17, 0.8, 19.79], [1.15, 5.82, 20.12], [3.9, 5.69, 19.52], [2.61, 8.39, 6.6], [0.01, 9.99, 6.6], [0.0, 7.29, 7.26], [2.61, 11.1, 7.26], [2.6, 13.85, 8.17], [0.0, 11.9, 8.17], [1.31, 9.2, 9.11], [3.91, 9.2, 9.11], [2.61, 12.0, 9.96], [0.0, 13.75, 9.97], [0.0, 11.04, 10.92], [2.6, 7.36, 10.92], [2.6, 10.12, 11.83], [0.0, 8.28, 11.83], [1.3, 12.88, 12.75], [3.9, 12.88, 12.75], [2.6, 8.28, 13.67], [0.0, 10.12, 13.67], [0.0, 7.36, 14.59], [2.6, 11.04, 14.59], [2.62, 13.88, 15.61], [0.01, 12.05, 15.48], [1.29, 9.2, 16.3], [3.9, 9.2, 16.34], [2.64, 11.96, 17.26], [0.16, 13.93, 17.43], [0.09, 11.01, 18.08], [2.49, 7.4, 18.09], [2.55, 9.92, 19.12], [0.03, 8.49, 19.13], [1.42, 12.58, 20.1], [3.9, 12.71, 19.54], [2.18, 3.32, 31.62], [0.43, 5.27, 31.62], [3.9, 4.3, 31.8], [1.3, 1.84, 30.39], [4.8, 3.09, 30.27], [3.0, 5.5, 30.27], [0.41, 5.51, 28.87], [2.19, 3.08, 28.87], [3.9, 1.84, 28.83], [1.3, 4.3, 27.36], [3.01, 5.53, 27.37], [4.8, 3.06, 27.37], [2.21, 3.06, 25.9], [0.43, 5.53, 25.88], [3.92, 4.28, 25.91], [1.3, 1.84, 24.47], [4.78, 3.08, 24.39], [3.04, 5.59, 24.5], [0.48, 5.48, 22.98], [2.16, 2.98, 22.93], [3.9, 1.84, 22.88], [1.42, 4.14, 21.39], [3.17, 5.25, 21.82], [4.86, 3.07, 21.39], [2.18, 8.22, 31.62], [0.43, 10.17, 31.62], [3.9, 9.2, 31.8], [1.3, 6.75, 30.39], [4.8, 8.0, 30.27], [3.0, 10.41, 30.27], [0.41, 10.42, 28.87], [2.19, 7.98, 28.87], [3.9, 6.75, 28.83], [1.3, 9.2, 27.36], [3.01, 10.44, 27.37], [4.8, 7.96, 27.37], [2.19, 7.99, 25.88], [0.41, 10.41, 25.88], [3.9, 9.2, 25.9], [1.32, 6.79, 24.4], [4.82, 7.98, 24.42], [2.98, 10.42, 24.42], [0.46, 10.44, 22.81], [2.14, 7.97, 22.81], [3.92, 6.77, 23.0], [1.3, 9.21, 20.97], [3.0, 10.35, 21.61], [4.8, 8.05, 21.61], [2.18, 13.13, 31.62], [0.43, 0.36, 31.62], [3.9, 14.11, 31.8], [1.3, 11.65, 30.39], [4.8, 12.9, 30.27], [3.0, 0.6, 30.27], [0.41, 0.61, 28.87], [2.19, 12.89, 28.87], [3.9, 11.66, 28.83], [1.3, 14.11, 27.36], [3.01, 0.63, 27.37], [4.8, 12.87, 27.37], [2.17, 12.87, 25.88], [0.39, 0.62, 25.91], [3.88, 14.12, 25.91], [1.28, 11.62, 24.4], [4.76, 12.81, 24.51], [3.02, 0.6, 24.39], [0.44, 0.7, 22.93], [2.12, 12.92, 22.97], [3.88, 11.64, 23.0], [1.18, 14.27, 21.39], [2.94, 0.62, 21.39], [4.63, 13.16, 21.83]], "relaxed_positions_A": [[2.61, 1.03, 6.6], [0.01, 2.64, 6.6], [0.0, 14.65, 7.26], [2.61, 3.74, 7.26], [2.6, 6.49, 8.17], [0.0, 4.54, 8.17], [1.31, 1.84, 9.11], [3.91, 1.84, 9.11], [2.61, 4.65, 9.96], [0.0, 6.39, 9.97], [0.0, 3.68, 10.92], [2.6, 0.0, 10.92], [2.6, 2.76, 11.83], [0.0, 0.92, 11.83], [1.3, 5.52, 12.75], [3.9, 5.52, 12.75], [2.6, 0.92, 13.67], [0.0, 2.76, 13.67], [0.0, 0.0, 14.59], [2.6, 3.68, 14.59], [2.59, 6.38, 15.44], [5.19, 4.54, 15.58], [1.3, 1.84, 16.57], [3.9, 1.84, 16.61], [2.5, 4.44, 17.4], [5.15, 6.4, 17.28], [5.16, 3.56, 18.48], [2.64, 0.12, 18.48], [2.45, 2.89, 19.85], [0.15, 0.79, 19.85], [1.16, 5.83, 20.12], [3.88, 5.76, 19.6], [2.61, 8.39, 6.6], [0.01, 9.99, 6.6], [0.0, 7.29, 7.26], [2.61, 11.1, 7.26], [2.6, 13.85, 8.17], [0.0, 11.9, 8.17], [1.31, 9.2, 9.11], [3.91, 9.2, 9.11], [2.61, 12.0, 9.96], [0.0, 13.75, 9.97], [0.0, 11.04, 10.92], [2.6, 7.36, 10.92], [2.6, 10.12, 11.83], [0.0, 8.28, 11.83], [1.3, 12.88, 12.75], [3.9, 12.88, 12.75], [2.6, 8.28, 13.67], [0.0, 10.12, 13.67], [0.0, 7.36, 14.59], [2.6, 11.04, 14.59], [2.62, 13.85, 15.58], [0.01, 12.02, 15.44], [1.3, 9.2, 16.3], [3.9, 9.2, 16.41], [2.65, 12.0, 17.28], [0.1, 13.96, 17.4], [0.13, 11.04, 18.06], [2.46, 7.35, 18.06], [2.56, 9.88, 19.17], [0.04, 8.52, 19.17], [1.43, 12.57, 20.12], [3.92, 12.64, 19.6], [2.17, 3.32, 31.7], [0.42, 5.26, 31.71], [3.9, 4.29, 31.88], [1.3, 1.84, 30.47], [4.8, 3.09, 30.35], [3.0, 5.5, 30.35], [0.4, 5.51, 28.95], [2.19, 3.08, 28.95], [3.9, 1.84, 28.91], [1.3, 4.29, 27.45], [3.01, 5.53, 27.45], [4.8, 3.05, 27.45], [2.19, 3.07, 25.96], [0.43, 5.52, 25.97], [3.92, 4.28, 25.98], [1.3, 1.84, 24.52], [4.78, 3.1, 24.43], [3.02, 5.59, 24.55], [0.51, 5.49, 23.01], [2.17, 2.96, 22.96], [3.9, 1.84, 22.92], [1.42, 4.16, 21.44], [3.21, 5.21, 21.89], [4.87, 3.05, 21.4], [2.17, 8.22, 31.7], [0.42, 10.17, 31.71], [3.9, 9.2, 31.88], [1.3, 6.74, 30.47], [4.8, 7.99, 30.35], [3.0, 10.4, 30.35], [0.4, 10.42, 28.95], [2.19, 7.98, 28.95], [3.9, 6.75, 28.91], [1.3, 9.2, 27.45], [3.01, 10.44, 27.45], [4.8, 7.96, 27.45], [2.18, 7.98, 25.96], [0.42, 10.42, 25.96], [3.9, 9.2, 25.98], [1.31, 6.78, 24.47], [4.83, 8.01, 24.47], [2.97, 10.39, 24.47], [0.45, 10.43, 22.89], [2.15, 7.97, 22.89], [3.93, 6.76, 23.07], [1.3, 9.2, 21.12], [2.99, 10.38, 21.63], [4.81, 8.02, 21.63], [2.17, 13.13, 31.7], [0.42, 0.36, 31.71], [3.9, 14.11, 31.88], [1.3, 11.65, 30.47], [4.8, 12.9, 30.35], [3.0, 0.59, 30.35], [0.4, 0.61, 28.95], [2.19, 12.89, 28.95], [3.9, 11.65, 28.91], [1.3, 14.11, 27.45], [3.01, 0.63, 27.45], [4.8, 12.87, 27.45], [2.17, 12.88, 25.97], [0.41, 0.62, 25.96], [3.89, 14.12, 25.98], [1.29, 11.62, 24.47], [4.78, 12.81, 24.55], [3.03, 0.58, 24.43], [0.43, 0.72, 22.96], [2.09, 12.9, 23.01], [3.87, 11.63, 23.07], [1.18, 14.24, 21.44], [2.93, 0.63, 21.4], [4.59, 13.19, 21.89]], "largest_force_eV_per_A": 0.029}, "run_times": ["structure search with the learned potential PET-MAD and D3 (136 atoms): 358 s on 16 vCPUs (AMD EPYC).", "r²SCAN+rVV10 relaxation of a slab in our DFT code, 7 runs (64 to 136 atoms): 114 to 784 s each on 16 vCPUs (AMD EPYC, Intel Xeon).", "r²SCAN+rVV10 single point of a slab in our DFT code, 7 runs (64 to 136 atoms): 38 to 293 s each on 16 vCPUs (AMD EPYC, Intel Xeon)."]}